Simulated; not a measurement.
{"formula": "Ba2Mg6PdZn", "space_group": "Fm-3m", "property": "plasma frequency and Fermi velocity", "method": {"name": "r²SCAN", "program": "The DFT code and BoltzTraP2 26.3.1", "known_error": "In our tests on 28 metals, its plasma frequencies missed the measured ones by 13% in the median and were mostly too high, most of all in the magnets Fe and FeSn, at 1.7 and 2.6 times the measured."}, "notes": ["BoltzTraP2 interpolated the bands from 455 irreducible k-points. The sums over the Fermi surface are at 300 K, without spin–orbit coupling. The plasma frequency is Drude's, unscreened. All electrons are taken to have one mean free path λ, which isn't calculated. Correlations that make electrons heavier are left out.", "These are the figures of the magnetic order that is given, and can change much with that order.", "The remaining notes are on the crystal's structure and ground state.", "r²SCAN can give a metal moments that are too large, or that the real one lacks, and can choose the wrong order."], "values": {"plasma_frequency_eV": 2.7, "rms_fermi_velocity_1e5_m_per_s": 4.84, "resistivity_times_mean_free_path_1e-16_ohm_m2": 35.4, "spin_polarisation_of_current_percent": 31}, "structure": {"cell": {"a": 10.415}, "sites": [["Ba", "8c", 0.25, 0.25, 0.25], ["Mg", "24e", 0.2447, 0, 0], ["Pd", "4a", 0, 0, 0], ["Zn", "4b", 0.5, 0.5, 0.5]], "relaxed_in": "r²SCAN", "starting_structure": "a calculated one from the Alexandria database"}, "ground_state": {"method": "r²SCAN", "program": "dft", "energy_above_hull_meV_per_atom": 55, "magnetic_order": "ferromagnetic"}, "notes_on_the_results": {"notes": ["The mean plasma frequency is 2.19 eV for the majority spin and 1.58 eV for the minority spin, which add in squares. In these sums the two spins have 0.24 and 0.10 states per eV and atom, with root-mean-square velocities of 4.69 and 5.20 × 10⁵ m/s. With one relaxation time, the current's spin polarisation is 31%, in favour of the majority spin."]}, "run_times": {"this_property": ["r²SCAN single point with band energies, 9 runs (10 atoms, 7×7×7 k-mesh, spin-polarised): from 9 s (bands at 20 k-points) to 34 s (bands at 320 k-points) on 16 vCPUs (AMD EPYC), summing to 3.1 min.", "BoltzTraP2, band interpolation and Boltzmann transport, 5 runs (10 atoms, 11 bands): from 4 s (20 irreducible k-points) to 9 s (455 irreducible k-points) on 4 vCPUs (AMD EPYC), summing to 32 s.", "Together these used 52 vCPU-minutes."]}}